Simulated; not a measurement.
{"formula": "InSnSb", "space_group": "Cm", "property": "optical response and colour of a metal", "method": {"name": "r²SCAN+rVV10", "program": "dft", "known_error": "In our tests on 21 metals, its reflectance near 633 nm missed the measured one by 4 percentage points in the median, but by 19 to 28 in copper, TiN and AuAl₂, and in an earlier test by 38 in VN."}, "notes": ["The spectrum is that of independent particles, without local fields or spin–orbit coupling. The free electrons' damping isn't calculated, but taken as 0.1 eV. The transitions between bands are smeared by 0.1 eV, and their lifetimes, which would smooth peaks and dips, are left out.", "A reflectance is a flat surface's at normal incidence, and the colour is that of its mirror reflection in daylight. They and ε are means over polarisations. The film is free-standing and has that mean ε, and the sunlight is AM1.5G. The sphere is far smaller than the wavelength, and a value for a range is a mean over photon energy.", "The lowest plasmon is taken as the first energy at which ε₁ rises through zero with an ε₂ under 2, or under 5 if that zero is sharp. The strongest peak of energy loss can lie far higher. Over 8 eV ε₁ often grazes zero, so the plasmon can be many eV wide, and another zero could have counted. Its energy hasn't been tested against measurement."], "values": {"unscreened_plasma_energy_of_free_electrons_eV": 6.36, "least_unscreened_plasma_energy_over_polarisations_eV": 4.55, "polarisation_of_plasmon_and_onset": "in the direction in which the crystal conducts best", "lowest_plasmon_eV": 13.44, "interband_onset_eV": null, "reflectance_percent": {"450 nm": 78, "550 nm": 78, "633 nm": 77, "650 nm": 76}, "permittivity_at_633_nm": {"ε1": -25, "ε2": 33}, "interband_ε2": {"0.5 eV": 109, "0.75 eV": 78, "1 eV": 69, "1.25 eV": 61, "1.5 eV": 47, "2 eV": 31, "3 eV": 10, "5 eV": 4.4}, "plasmonic_quality_−ε1/ε2_at_633_nm": 0.76, "colour_CIELAB": {"L*": 91, "a*": -1, "b*": 0, "C*": 1}, "sunlight_absorbed_by_an_opaque_piece_percent": 22, "daylight_through_a_10_nm_film_percent": 12, "width_of_hyperbolic_range_eV": 0.0, "absorption_of_a_small_sphere_in_water_um2_per_um3": {"400 to 700 nm": 7.8, "700 to 1350 nm": 2.2}, "mean_interband_ε2_from_800_to_2500_nm": 71}, "structure": {"cell": {"a": 6.668, "b": 5.902, "c": 8.603, "beta": 104.01}, "sites": [["In", "2a", 0, 0, 0], ["In", "2a", 0.0835, 0, 0.5999], ["Sn", "2a", 0.3408, 0, 0.3398], ["Sn", "2a", 0.4362, 0, 0.9349], ["Sb", "2a", 0.6546, 0, 0.6736], ["Sb", "2a", 0.763, 0, 0.2632]], "relaxed_in": "r²SCAN+rVV10", "starting_structure": "a calculated one from the Alexandria database"}, "ground_state": {"method": "r²SCAN+rVV10", "program": "dft", "energy_above_hull_meV_per_atom": 137, "magnetic_order": "none"}, "notes_on_the_results": {"notes": ["The free electrons' plasma energy is 6.36 eV (7.7 along b, 6.4 at 50° from c and 4.6 at 36° from a). The plasmon is given for light polarised in the direction in which the crystal conducts best. With the transitions between bands, the lowest plasmon lies at 13.44 eV, where that polarisation's ε₁ rises through zero and ε₂, with the free electrons' part, is 0.24.", "For light polarised in the direction in which the crystal conducts best, the ε₂ of the transitions between bands is already over 1 at 0.3 eV, the lowest energy that is looked at, so no onset is given. A clear window, in which it stays under 1 just above the plasmon, is looked for only where the plasmon lies under 5 eV.", "At 633 nm, depending on the polarisation, the reflectance runs from 75 to 80%, a contrast of 5 points.", "The absorption of a small sphere of it in water has no strong, clear peak between 0.5 and 5 eV, but rises to 89 μm² per μm³ by 5 eV. The sphere's plasmon needs ε₁ near −3.5 and a small ε₂.", "From 0.42 eV to 0.62 eV, ε₁ is negative for one polarisation and positive for another. But to count as hyperbolic it has to be larger in size than ε₂ in both, and no such range is 0.05 eV wide. Within that stretch it comes nearest at 0.52 eV, where ε is −189 + 142i along b and 13 + 140i at 35° from a."]}, "run_times": {"this_property": ["r²SCAN+rVV10 single point with independent-particle optics (6 atoms, 384 k-points, 90 bands, k·p interpolation between the k-points): 2.3 min on 4 vCPUs (Intel Xeon)."]}}